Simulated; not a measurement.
{"formula": "LaZn3", "space_group": "R-3m", "property": "relaxed structure and formation energy", "method": {"name": "r²SCAN", "program": "dft", "known_error": "On alloys and other crystals with few anions or none in our tests, it missed measured formation enthalpies by 0.05 eV per atom and volumes by 1.5% on average. Its competing phases and elements may have used any of our builds. Put on one zero, their energies agreed within 0.13 meV per atom in nine of ten, but about one magnetic run in fifty ended in another state."}, "notes": ["A learned potential took the relaxation's first steps, and DFT finished it. No distortion of lower symmetry was looked for, except any that an order of spins or orbitals brings, so the crystal may be unstable against one.", "The hull is built from a list of measured and predicted phases of these elements, in the same method. Most of those were relaxed by a learned potential and then loosely by DFT, which in a few left the potential's cell as it was.", "The states at the Fermi level are averaged over about 0.1 eV.", "A label such as La1 counts that element's sites, in the structure's order.", "The formation energy is relative to double hcp La and hcp Zn."], "structure": {"cell": {"a": 5.519, "c": 26.508}, "sites": [["La", "3a", 0, 0, 0], ["La", "6c", 0, 0, 0.1455], ["Zn", "3b", 0, 0, 0.5], ["Zn", "6c", 0, 0, 0.3351], ["Zn", "18h", 0.1654, 0.8346, 0.2537]], "relaxed_in": "r²SCAN", "before_relaxation": {"source": "a calculated one from the Alexandria database", "space_group": "R-3m", "cell": {"a": 5.598, "c": 26.52}, "sites": [["La", "3a", 0, 0, 0], ["La", "6c", 0, 0, 0.1441], ["Zn", "3b", 0, 0, 0.5], ["Zn", "6c", 0, 0, 0.3349], ["Zn", "18h", 0.1655, 0.8345, 0.253]]}}, "values": {"formation_energy_eV_per_atom": -0.332, "energy_above_hull_meV_per_atom": 51, "cohesive_energy_eV_per_atom": 2.42, "band_gap_eV": 0.0, "states_at_fermi_level_per_eV_per_atom": 0.54, "unenhanced_sommerfeld_coefficient_mJ_per_K2_per_mol_of_atoms": 1.28, "density_g_per_cm3": 7.16, "volume_Å3_per_atom": 19.42, "magnetic_order": "none", "dimensions_of_bonding": 3, "is_polar": false, "nearest_neighbours_Å": {"Zn–Zn": 2.61, "La–Zn": 3.19}, "neighbours": {"La1": "18 Zn (6 at 3.19 and 12 at 3.47 Å) and 2 La at 3.86 Å", "La2": "12 Zn (3 at 3.24, 6 at 3.27 and 3 at 3.28 Å) and 4 La (3 at 3.38 and 1 at 3.86 Å)", "Zn1": "6 Zn at 2.81 Å and 6 La at 3.24 Å [icosahedron]", "Zn2": "9 Zn (3 at 2.61, 3 at 2.67 and 3 at 3.19 Å) and 3 La at 3.19 Å", "Zn3": "7 Zn at 2.61 to 2.81 Å and 5 La (2 at 3.27, 1 at 3.28 and 2 at 3.47 Å) [icosahedron]"}, "lowest_mixture_of_other_formulas": [{"formula": "LaZn4", "space_group": "Cmcm", "share_of_atoms": 0.625, "formation_energy_eV_per_atom": -0.372, "structure_is_from": "the Materials Project"}, {"formula": "LaZn2", "space_group": "Imma", "share_of_atoms": 0.375, "formation_energy_eV_per_atom": -0.4, "structure_is_from": "the Materials Project"}], "energy_above_that_mixture_meV_per_atom": 51}, "notes_on_the_results": {"notes": ["Another structure of this formula, one built by analogy with a form of PrZn₃, in space group Cmcm, lies 30 meV per atom below the crystal. That structure has a formation energy of −0.362 eV per atom and 20.1 Å³ per atom, and is listed with 8 atoms in its primitive cell. On its own mesh of k-points, that structure's gap is zero in r²SCAN.", "No lower state came from starting with parallel or opposed spins."]}, "run_times": {"relaxation_and_ground_state": ["The learned potential PET-MAD, first guess at the structure, which DFT may not use (12 atoms): 11 s on 4 vCPUs (Intel Xeon).", "r²SCAN single point, 9 runs (12 atoms): from 19 s (49 k-points, spin-polarised) to 51 s (196 k-points, spin-polarised, light settings) on 4 vCPUs (Intel Xeon), summing to 4.7 min.", "r²SCAN single point, 3 runs (24 atoms, spin-polarised, light settings): from 7 s (98 k-points) to 18 s (100 k-points) on 16 vCPUs (Intel Xeon), summing to 35 s.", "r²SCAN relaxation (12 atoms, 196 k-points, 5 steps): 17 s on 16 vCPUs (Intel Xeon).", "r²SCAN single point with band energies (12 atoms, 196 k-points, bands at 98 k-points): 16 s on 16 vCPUs (Intel Xeon).", "Together these used 38 vCPU-minutes."]}}